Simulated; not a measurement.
{"formula": "Na2ScPuS4", "space_group": "P2/m", "property": "altermagnetism and spin splitting", "method": {"name": "r²SCAN", "program": "dft", "known_error": "Its classing of a given order agreed with a second analysis for all 137 antiferromagnets in our tests, so it is as sure as the calculated order and structure."}, "notes": ["These values belong to the calculated collinear order, which may well not be the real one, and another order would have others.", "The values leave out spin–orbit coupling.", "The remaining notes are on the crystal's structure and ground state.", "A partly filled 5f shell has several states in r²SCAN, and a calculation can end in one that is up to 0.1 eV per atom above the lowest, with another gap and another ranking of the magnetic orders.", "The moments on plutonium are the spins alone, without the orbital moment, which opposes the spin and is usually as large or larger. The real moments on plutonium, and their order, may be quite different, or they may vanish. With five 5f electrons plutonium's real moment is about 1 μB at most, and with six it is zero, so a larger spin here doesn't mean a larger real moment.", "r²SCAN puts the filled 5f levels of plutonium too high and the empty ones too low, so the real gap may be much wider than r²SCAN's.", "With spin–orbit coupling a gap in r²SCAN is usually too narrow, so it needn't be nearer the real one than the gap without.", "r²SCAN can choose the wrong magnetic order, or give one to a crystal that really has none."], "structure": {"cell": {"a": 6.84, "b": 3.914, "c": 6.952, "beta": 108.86}, "sites": [["Na", "1a", 0, 0, 0], ["Na", "1e", 0.5, 0.5, 0], ["Sc", "1f", 0, 0.5, 0.5], ["Pu", "1g", 0.5, 0, 0.5], ["S", "2m", 0.2253, 0, 0.7199], ["S", "2n", 0.2395, 0.5, 0.2727]], "relaxed_in": "r²SCAN", "starting_structure": "a calculated one from the Alexandria database"}, "values": {"is_altermagnet": false, "largest_spin_moment_within_a_sphere_μB": 4.68}, "ground_state": {"method": "r²SCAN", "program": "dft", "energy_above_hull_meV_per_atom": 22, "magnetic_order": "antiferromagnetic"}, "notes_on_the_results": {"notes": ["In the calculated order, spins are opposed in all of the Pu–Pu pairs at 3.91 Å. The real crystal's pattern can be another.", "It isn't an altermagnet, since a translation takes one spin's atoms to the other's, which makes the two spins' bands the same at every k-point. None of the orders that were searched is one."]}}